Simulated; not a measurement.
{"material": "amorphous Ge₀.₉Sc₀.₁O₁.₄₂N₀.₃₅ on 4H-SiC", "family": "amorphous insulators on GaN and silicon carbide", "design": {"channel": "4H-SiC", "host": "Ge", "guest": "Sc", "share": 0.1, "nitrogen": 0.2}, "what": "one cell of amorphous Ge₀.₉Sc₀.₁O₁.₄₂N₀.₃₅", "formula": "Sc4Ge36N14O57", "method": "Quenched from the melt with the learned potential PET-MAD, which also gave the vibrations, and relaxed with its cell in r²SCAN (our DFT code). The gap with vibrations is from one snapshot, so its difference from the gap at rest is noisy. A gap is at Γ. It passes over one filled level for every 20 anions, and up to as many empty ones that are spread over fewer than ten atoms. The optical permittivity is from r²SCAN in VASP.", "check_against_measurements": {"summary": "Barriers for holes were compared with 18 photoemission values from three groups, mostly of simple oxides on GaN. A change of insulator within one group's values was 0.63 eV off, against 1.03 eV for predicting no change, but among the metal oxides alone it was hardly better than predicting no change. Barriers for electrons failed the same check (1.6 eV off, no better than no change), and oxynitrides, the interface's own dipole and the other properties are unchecked.", "properties": {"barrier for holes": {"bar": "missed, with an error in a change of 0.63 eV, where 0.5 was allowed and predicting no change gives 1.03", "least_change_taken_as_resolved": "0.65 eV"}}, "failed": {"barrier for electrons": "an error in a change of 1.63 eV, against a bar of 0.50 and 1.60 for predicting no change"}}, "known_limit": "Against 12 measured cases on GaN and SiC, ten of this method's conduction edges were within about 0.8 eV, as often high as low. MgO's was about 3 eV too low, and that of an oxide of Al and Ti 1.5 eV too high. So a change in the barrier for electrons between insulators was no better than predicting none.", "caveats": ["By our own rule, a cell is partly crystallised if its cations' strongest Bragg peak is over half a perfect crystal's. Glassy ones have 0.15 to 0.4 of it, and some lie between.", "The hybrid's gaps of these glasses can miss those of real films by about 2 eV either way. Silica's is 9.9 eV against a measured 8.9 (Afanas'ev and Stesmans, 2000), and MgO's barriers on GaN are 2.3 eV for holes and 0.1 for electrons, against a measured 1.2 and 2.8 (Supardan and colleagues, 2019)."], "quench_ps": 15.0, "partly_crystallised": false, "density_g_cm3": 4.054, "optical_permittivity_zz": 3.218, "gap_ev": {"r2scan": 2.902, "hse06": 4.005, "dielectric_dependent_pbe0": 5.35, "dielectric_dependent_pbe0_with_vibrations": 4.895}, "cations": {"Ge": {"anions_around": 4.028, "median_bond_angstrom": 1.77}, "Sc": {"anions_around": 6.25, "median_bond_angstrom": 2.224}}, "largest_force_left_ev_angstrom": 0.046, "structure_from_learned_potential": {"lattice_angstrom": [[11.707, 0.0, 0.0], [0.0, 11.707, 0.0], [0.0, 0.0, 11.707]], "sites_fractional": [["O", 0.1763, 0.7318, 0.5624], ["O", 0.2406, 0.9059, 0.7731], ["O", 0.4971, 0.5907, 0.3541], ["O", 0.4581, 0.4267, 0.5095], ["Ge", 0.4766, 0.3993, 0.1273], ["Ge", 0.5181, 0.5005, 0.6965], ["Ge", 0.537, 0.7468, 0.6797], ["Ge", 0.5379, 0.4504, 0.3828], ["O", 0.301, 0.5949, 0.9598], ["O", 0.5884, 0.8473, 0.9818], ["N", 0.0193, 0.9394, 0.1419], ["Ge", 0.811, 0.008, 0.4126], ["O", 0.3164, 0.2758, 0.6544], ["O", 0.3525, 0.4798, 0.1564], ["O", 0.7316, 0.6477, 0.9593], ["Ge", 0.2204, 0.0328, 0.8449], ["Ge", 0.2788, 0.4942, 0.8417], ["O", 0.9491, 0.931, 0.4131], ["O", 0.8926, 0.7544, 0.2051], ["Ge", 0.9462, 0.2239, 0.4204], ["O", 0.1223, 0.9464, 0.5657], ["Ge", 0.1726, 0.586, 0.6145], ["O", 0.5082, 0.8565, 0.5772], ["Ge", 0.8068, 0.4765, 0.4564], ["O", 0.1364, 0.9885, 0.9723], ["O", 0.873, 0.9102, 0.9777], ["Ge", 0.0169, 0.4959, 0.0841], ["O", 0.516, 0.3605, 0.2658], ["O", 0.1579, 0.1634, 0.1353], ["N", 0.2449, 0.9569, 0.2397], ["O", 0.3309, 0.034, 0.5891], ["O", 0.6709, 0.768, 0.7419], ["N", 0.818, 0.1492, 0.4717], ["Ge", 0.1588, 0.0164, 0.1319], ["O", 0.3682, 0.4945, 0.7167], ["O", 0.9226, 0.3773, 0.4299], ["N", 0.1777, 0.6015, 0.7735], ["O", 0.7187, 0.1322, 0.7365], ["O", 0.6136, 0.3878, 0.6733], ["Ge", 0.3918, 0.9583, 0.3023], ["Ge", 0.0709, 0.0867, 0.6178], ["Ge", 0.2045, 0.2747, 0.7561], ["O", 0.5923, 0.459, 0.0519], ["Sc", 0.3138, 0.8711, 0.5948], ["O", 0.6878, 0.6169, 0.2173], ["O", 0.1081, 0.3809, 0.7289], ["O", 0.5347, 0.1579, 0.599], ["N", 0.7976, 0.5302, 0.6034], ["Ge", 0.5695, 0.1362, 0.742], ["N", 0.862, 0.3065, 0.6621], ["Ge", 0.0392, 0.6362, 0.8586], ["Ge", 0.6556, 0.52, 0.9312], ["Sc", 0.2796, 0.7635, 0.8651], ["O", 0.8151, 0.9757, 0.2622], ["N", 0.7998, 0.8902, 0.8744], ["O", 0.5094, 0.2415, 0.8318], ["O", 0.2182, 0.4665, 0.526], ["Ge", 0.0245, 0.8734, 0.9952], ["Ge", 0.776, 0.7367, 0.8465], ["O", 0.9272, 0.7647, 0.5548], ["Ge", 0.3911, 0.243, 0.9242], ["Ge", 0.9045, 0.6381, 0.6317], ["Ge", 0.2685, 0.5931, 0.1126], ["O", 0.3975, 0.7566, 0.7323], ["N", 0.9066, 0.6716, 0.7818], ["O", 0.7573, 0.4369, 0.8564], ["Ge", 0.0539, 0.8254, 0.5046], ["O", 0.4369, 0.2711, 0.0624], ["N", 0.4934, 0.0349, 0.3962], ["O", 0.4795, 0.9429, 0.1799], ["Ge", 0.4201, 0.1198, 0.5096], ["Ge", 0.6561, 0.9602, 0.9111], ["O", 0.5483, 0.6167, 0.6067], ["O", 0.961, 0.1864, 0.2772], ["Ge", 0.567, 0.6882, 0.2664], ["O", 0.5455, 0.5562, 0.8362], ["O", 0.7116, 0.9395, 0.4972], ["O", 0.0664, 0.3661, 0.1318], ["Ge", 0.4706, 0.8399, 0.0721], ["Ge", 0.2326, 0.8081, 0.3021], ["Sc", 0.0127, 0.3713, 0.5959], ["Ge", 0.8253, 0.1597, 0.6367], ["Ge", 0.0224, 0.2278, 0.1447], ["Ge", 0.3271, 0.3553, 0.5293], ["O", 0.3502, 0.2356, 0.4377], ["O", 0.1222, 0.5836, 0.1401], ["N", 0.2721, 0.3408, 0.8848], ["O", 0.4936, 0.7063, 0.1388], ["Ge", 0.8323, 0.6228, 0.2379], ["O", 0.6936, 0.065, 0.0081], ["N", 0.1454, 0.1307, 0.7523], ["Ge", 0.5729, 0.9082, 0.4507], ["N", 0.3432, 0.8418, 0.4032], ["N", 0.064, 0.2111, 0.5228], ["O", 0.9234, 0.1761, 0.0501], ["O", 0.0846, 0.7914, 0.3519], ["Ge", 0.9512, 0.8751, 0.2674], ["O", 0.0162, 0.5087, 0.936], ["O", 0.9304, 0.0531, 0.6636], ["O", 0.2812, 0.7164, 0.1948], ["O", 0.8834, 0.5195, 0.1442], ["Sc", 0.8301, 0.0475, 0.0947], ["O", 0.0262, 0.5546, 0.588], ["O", 0.5528, 0.0009, 0.8081], ["Ge", 0.7597, 0.4099, 0.7078], ["O", 0.3291, 0.1052, 0.9181], ["O", 0.607, 0.808, 0.3446], ["O", 0.6812, 0.4172, 0.4091], ["O", 0.347, 0.8389, 0.9929], ["O", 0.8595, 0.5951, 0.382], ["N", 0.0949, 0.7557, 0.9369]]}, "structure_after_r2scan": {"lattice_angstrom": [[11.68, 0.258, 0.239], [0.258, 12.092, -0.135], [0.239, -0.135, 11.331]], "sites_fractional": [["O", 0.1656, 0.7614, 0.5825], ["O", 0.2402, 0.9093, 0.7796], ["O", 0.4987, 0.5883, 0.3578], ["O", 0.4536, 0.4119, 0.5024], ["Ge", 0.4785, 0.4032, 0.1258], ["Ge", 0.5195, 0.4987, 0.7041], ["Ge", 0.5393, 0.734, 0.6832], ["Ge", 0.5413, 0.4505, 0.383], ["O", 0.2945, 0.5868, 0.9651], ["O", 0.5815, 0.8461, 0.9672], ["N", 0.0139, 0.9424, 0.1509], ["Ge", 0.8018, 0.0158, 0.4306], ["O", 0.322, 0.2651, 0.6424], ["O", 0.3657, 0.4953, 0.1737], ["O", 0.7255, 0.6577, 0.9657], ["Ge", 0.2164, 0.0402, 0.8424], ["Ge", 0.2612, 0.4928, 0.8403], ["O", 0.9412, 0.9384, 0.4284], ["O", 0.8861, 0.7639, 0.2148], ["Ge", 0.9318, 0.2231, 0.4186], ["O", 0.1186, 0.9605, 0.5662], ["Ge", 0.2035, 0.6044, 0.5932], ["O", 0.5093, 0.8389, 0.5782], ["Ge", 0.8123, 0.4791, 0.4514], ["O", 0.131, 0.9909, 0.9747], ["O", 0.8686, 0.9119, 0.9822], ["Ge", 0.0248, 0.4908, 0.0832], ["O", 0.5302, 0.362, 0.2601], ["O", 0.1436, 0.1592, 0.1468], ["N", 0.243, 0.9552, 0.2426], ["O", 0.3411, 0.0267, 0.601], ["O", 0.6752, 0.7616, 0.736], ["N", 0.8056, 0.1559, 0.4831], ["Ge", 0.1521, 0.0164, 0.1393], ["O", 0.3762, 0.4763, 0.7329], ["O", 0.9225, 0.3741, 0.4128], ["N", 0.1804, 0.6085, 0.7701], ["O", 0.72, 0.1648, 0.7573], ["O", 0.6253, 0.3941, 0.6794], ["Ge", 0.3913, 0.95, 0.3064], ["Ge", 0.0664, 0.0973, 0.6135], ["Ge", 0.2032, 0.2764, 0.7458], ["O", 0.5928, 0.4582, 0.0449], ["Sc", 0.3126, 0.8699, 0.601], ["O", 0.6918, 0.6123, 0.2129], ["O", 0.113, 0.3829, 0.7068], ["O", 0.5478, 0.1457, 0.5993], ["N", 0.8076, 0.5375, 0.6009], ["Ge", 0.575, 0.1428, 0.7485], ["N", 0.876, 0.3188, 0.6517], ["Ge", 0.0443, 0.6404, 0.8573], ["Ge", 0.6584, 0.5331, 0.9334], ["Sc", 0.2722, 0.7607, 0.8674], ["O", 0.807, 0.9773, 0.2762], ["N", 0.8002, 0.8875, 0.8784], ["O", 0.497, 0.2436, 0.8341], ["O", 0.2069, 0.3946, 0.4644], ["Ge", 0.0219, 0.8788, 0.9986], ["Ge", 0.7763, 0.7372, 0.8469], ["O", 0.9244, 0.7676, 0.5582], ["Ge", 0.3732, 0.2486, 0.9266], ["Ge", 0.9193, 0.6361, 0.6243], ["Ge", 0.2647, 0.5876, 0.121], ["O", 0.3972, 0.7525, 0.7377], ["N", 0.9103, 0.6669, 0.7834], ["O", 0.7684, 0.4534, 0.8582], ["Ge", 0.0483, 0.839, 0.52], ["O", 0.4221, 0.2846, 0.0648], ["N", 0.4988, 0.0123, 0.399], ["O", 0.4784, 0.9373, 0.1757], ["Ge", 0.4323, 0.1049, 0.5169], ["Ge", 0.655, 0.9607, 0.9185], ["O", 0.5455, 0.6065, 0.6055], ["O", 0.927, 0.1842, 0.2666], ["Ge", 0.5672, 0.682, 0.2686], ["O", 0.5512, 0.5736, 0.837], ["O", 0.7082, 0.9377, 0.5114], ["O", 0.0362, 0.3558, 0.1235], ["Ge", 0.4681, 0.833, 0.0688], ["Ge", 0.2275, 0.812, 0.3023], ["Sc", 0.0547, 0.3828, 0.549], ["Ge", 0.8277, 0.1814, 0.649], ["Ge", 0.0052, 0.2211, 0.1357], ["Ge", 0.331, 0.3284, 0.503], ["O", 0.3758, 0.206, 0.4237], ["O", 0.1281, 0.55, 0.1661], ["N", 0.2551, 0.3419, 0.8826], ["O", 0.4908, 0.7074, 0.1429], ["Ge", 0.8343, 0.6323, 0.2337], ["O", 0.6851, 0.055, 0.0279], ["N", 0.1444, 0.138, 0.7486], ["Ge", 0.5801, 0.8941, 0.4547], ["N", 0.3406, 0.836, 0.4014], ["N", 0.0597, 0.203, 0.5025], ["O", 0.9212, 0.1599, 0.0349], ["O", 0.0802, 0.8015, 0.3572], ["Ge", 0.9462, 0.8781, 0.2796], ["O", 0.0508, 0.5118, 0.9338], ["O", 0.9276, 0.07, 0.6725], ["O", 0.2566, 0.7194, 0.1847], ["O", 0.8895, 0.5461, 0.1195], ["Sc", 0.8247, 0.0522, 0.1098], ["O", 0.0462, 0.5624, 0.5717], ["O", 0.5656, 0.0102, 0.8089], ["Ge", 0.773, 0.4213, 0.7051], ["O", 0.3175, 0.1129, 0.9225], ["O", 0.62, 0.7935, 0.3465], ["O", 0.686, 0.4245, 0.4099], ["O", 0.3431, 0.8317, 0.996], ["O", 0.8674, 0.5908, 0.3742], ["N", 0.0897, 0.757, 0.9442]]}, "run_times": ["r²SCAN and HSE06 on the channel's crystal in our DFT code (8 atoms): 8 s on 16 vCPUs (Intel Xeon).", "melt, quench and vibrations of the glass with PET-MAD, 6 runs (111 atoms): 2,089 to 2,262 s each on 4 vCPUs (AMD EPYC).", "r²SCAN relaxation of the glass in our DFT code, 6 runs (111 atoms): 370 to 761 s each on 16 vCPUs (AMD EPYC, Intel Xeon).", "levels of the glass in our DFT code, once with HSE06 and twice with dielectric-dependent PBE0, 6 runs (111 atoms): 310 to 1,553 s each on 16 vCPUs (AMD EPYC, Intel Xeon).", "melt and quench of the insulator on the channel with PET-MAD, 10 runs (290 atoms): 1,181 to 2,045 s each on 16 vCPUs (AMD EPYC).", "r²SCAN relaxation of the stack in our DFT code, 10 runs (386 atoms): 203 to 824 s each on 16 vCPUs (AMD EPYC, Intel Xeon)."]}